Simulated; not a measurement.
{"formula": "Ba7I2Br12", "space_group": "P-6", "property": "electric field gradients and quadrupole couplings", "method": {"name": "r²SCAN+rVV10", "program": "dft", "known_error": "In our tests on 74 crystals, 83 quadrupole couplings of various elements lay typically 10% from the measured ones, and within 25% four times in five, though small ones can be far off."}, "notes": ["The gradients are for atoms at rest. Vzz is the tensor's principal value of largest size. A coupling is the size of eQVzz/h, for the isotope's tabulated quadrupole moment Q (Stone, IAEA, INDC(NDS)-0833, 2021). A site's number counts its element's sites in the structure's order.", "Spin–orbit coupling is left out, which can move the gradients at and beside I. In our tests it moved some heavy elements' by next to nothing, and Bi's in Bi₂Se₃ by over half.", "The remaining notes are on the crystal's structure and ground state.", "The gap of a halide in r²SCAN+rVV10 is typically 25 to 35% too narrow, by our tests.", "With spin–orbit coupling a gap in r²SCAN+rVV10 is usually too narrow, so it needn't be nearer the real one than the gap without."], "caution": "Some of these results are doubtful; see the notes after them.", "structure": {"cell": {"a": 13.144, "c": 4.948}, "sites": [["Ba", "1a", 0, 0, 0], ["Ba", "3j", 0.4145, 0.1223, 0], ["Ba", "3k", 0.125, 0.7111, 0.5], ["I", "1c", "1/3", "2/3", 0], ["I", "1f", "2/3", "1/3", 0.5], ["Br", "3j", 0.1174, 0.2778, 0], ["Br", "3j", 0.4341, 0.3741, 0], ["Br", "3k", 0.0504, 0.4379, 0.5], ["Br", "3k", 0.2214, 0.1263, 0.5]], "relaxed_in": "r²SCAN+rVV10", "starting_structure": "a calculated one from the Alexandria database"}, "values": {"sites": {"Ba1": {"Vzz_1e21_V_per_m2": 6.93, "asymmetry": 0.0, "isotope": "137Ba", "quadrupole_coupling_size_MHz": 39.5, "highest_NQR_line_MHz": 19.8}, "Ba2": {"Vzz_1e21_V_per_m2": -6.8, "asymmetry": 0.25, "isotope": "137Ba", "quadrupole_coupling_size_MHz": 38.8, "highest_NQR_line_MHz": 19.6}, "Ba3": {"Vzz_1e21_V_per_m2": -5.97, "asymmetry": 0.94, "isotope": "137Ba", "quadrupole_coupling_size_MHz": 34.1, "highest_NQR_line_MHz": 19.4}, "I1": {"Vzz_1e21_V_per_m2": 5.64, "asymmetry": 0.0, "isotope": "127I", "quadrupole_coupling_size_MHz": 93.8, "highest_NQR_line_MHz": 28.1}, "I2": {"Vzz_1e21_V_per_m2": 3.42, "asymmetry": 0.0, "isotope": "127I", "quadrupole_coupling_size_MHz": 57.0, "highest_NQR_line_MHz": 17.1}, "Br1": {"Vzz_1e21_V_per_m2": 4.73, "asymmetry": 0.07, "Vzz_axis": "at right angles to c", "isotope": "79Br", "quadrupole_coupling_size_MHz": 35.3, "highest_NQR_line_MHz": 17.7}, "Br2": {"Vzz_1e21_V_per_m2": 3.35, "asymmetry": 0.03, "Vzz_axis": "at right angles to c", "isotope": "79Br", "quadrupole_coupling_size_MHz": 25.0, "highest_NQR_line_MHz": 12.5}, "Br3": {"Vzz_1e21_V_per_m2": 5.92, "asymmetry": 0.14, "Vzz_axis": "at right angles to c", "isotope": "79Br", "quadrupole_coupling_size_MHz": 44.2, "highest_NQR_line_MHz": 22.2}, "Br4": {"Vzz_1e21_V_per_m2": -6.51, "asymmetry": 0.43, "Vzz_axis": "at right angles to c (towards a neighbouring Ba)", "isotope": "79Br", "quadrupole_coupling_size_MHz": 48.6, "highest_NQR_line_MHz": 25.0}}}, "ground_state": {"method": "r²SCAN+rVV10", "program": "dft", "energy_above_hull_meV_per_atom": 22, "magnetic_order": "none"}, "notes_on_the_results": {"notes": ["By Löwdin's projections, Br1's p orbital along the axis of Vzz holds 1.78 electrons, and the two across it 1.82 each on average; Br3's p orbital along the axis of Vzz holds 1.79 electrons, and the two across it 1.82 each on average; Br4's p orbital along the axis of Vzz holds 1.85 electrons, and the two across it 1.81 each on average. These counts move charge from anions to cations, so they compare only between sites with like neighbours, and to about 0.03 electron. In our tests an imbalance of under 0.2 electron followed the gradient poorly.", "Where the asymmetry is near 1, Vzz's sign and axis say little."]}, "run_times": {"this_property": ["r²SCAN+rVV10 single point with electric field gradients (21 atoms, 72 k-points): 23 s on 16 vCPUs (Intel Xeon).", "r²SCAN+rVV10 single point (21 atoms, 72 k-points): 33 s on 16 vCPUs (Intel Xeon).", "Together these used 15 vCPU-minutes."]}}